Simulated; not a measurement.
{"formula": "Sr2FeCrAsO3", "space_group": "P4/nmm", "property": "electronic permittivity and Born charges", "method": {"name": "HSE06 perturbation theory, with the ions held, on the structure from r²SCAN, in its magnetic order and averaged over that order's domains", "program": "dft", "known_error": "In our tests of HSE06 on 15 magnetic insulators, beside four in which it gave no value or didn't finish, the electronic permittivity was typically 6% from the measured one, and no crystal's mean error was much over 10%, except in two compounds of Eu, whose values were 20 and 51% too high."}, "notes": ["The indices and the reflectance, at normal incidence, hold well below the gap and above the vibrations, and the polarisability is by Clausius and Mossotti's relation. A single permittivity is a mean over directions, and the single index and the reflectance follow from the mean electronic permittivity. The principal indices are listed lowest first, and the birefringence is their spread.", "Tensors have x along a and y in the plane of a and b, and a Born tensor is that of the atom at its site's listed position, with a row for each direction of the field. An element's sites are numbered in the structure's order.", "The structure's stability wasn't tested in HSE06.", "The remaining notes are on the crystal's structure and ground state.", "In square sheets of Fe in tetrahedra, r²SCAN gives moments that are too large, and often a gap. Real crystals with such sheets are mostly metals, with smaller moments or, as in FeSe and LiFeAs, no magnetic order.", "r²SCAN can choose the wrong magnetic order, or give one to a crystal that really has none."], "caution": "Some of these results are doubtful; see the notes after them.", "structure": {"origin_choice": 2, "cell": {"a": 3.931, "c": 15.805}, "sites": [["Sr", "2c", 0.25, 0.25, 0.1967], ["Sr", "2c", 0.25, 0.25, 0.415], ["Fe", "2a", 0.75, 0.25, 0], ["Cr", "2c", 0.25, 0.25, 0.6885], ["As", "2c", 0.25, 0.25, 0.9088], ["O", "2c", 0.25, 0.25, 0.5695], ["O", "4f", 0.75, 0.25, 0.2967]], "relaxed_in": "r²SCAN", "starting_structure": "a calculated one from the Materials Project"}, "values": {"electronic_permittivity": 20.5, "refractive_index": 4.52, "principal_refractive_indices": [2.318, 5.291, 5.291], "birefringence": 2.973, "reflectance_below_the_gap": 0.407, "electronic_polarisability_Å3_per_formula_unit": 25.3, "electronic_permittivity_tensor": [[28.0, 0, 0], [0, 28.0, 0], [0, 0, 5.37]], "born_charges_e": [{"site": "Sr1", "mean": 3.15, "tensor": [[3.38, 0, 0], [0, 3.38, 0], [0, 0, 2.67]]}, {"site": "Sr2", "mean": 2.82, "tensor": [[2.39, 0, 0], [0, 2.39, 0], [0, 0, 3.68]]}, {"site": "Fe", "mean": -4.26, "tensor": [[-6.42, 0, 0], [0, -6.42, 0], [0, 0, 0.04]]}, {"site": "Cr", "mean": 3.47, "tensor": [[3.65, 0, 0], [0, 3.65, 0], [0, 0, 3.1]]}, {"site": "As", "mean": 2.74, "tensor": [[4.75, 0, 0], [0, 4.75, 0], [0, 0, -1.28]]}, {"site": "O1", "mean": -2.58, "tensor": [[-1.85, 0, 0], [0, -1.85, 0], [0, 0, -4.05]]}, {"site": "O2", "mean": -2.66, "tensor": [[-1.68, 0, 0], [0, -4.22, 0], [0, 0, -2.08]]}]}, "ground_state": {"method": "r²SCAN", "program": "dft", "energy_above_hull_meV_per_atom": 0, "magnetic_order": "antiferromagnetic"}, "notes_on_the_results": {"notes": ["Those differ slightly, which adds to the error of any difference between the runs, and can by itself fail a check.", "For one entry of the Born tensor of the site Fe, r²SCAN gives 0.70 e and HSE06 gives −6.42 e. So large a difference is rare in our runs, and either calculation's Born charges may be far off, as may any figure that rests on them.", "The field's first k-mesh was too coarse, so HSE06's response is from a finer one.", "Where the gap without exact exchange is narrow or closed, as it is here, HSE06's electronic permittivity can be far off.", "The remaining notes are on the crystal's structure and ground state.", "In its magnetic order, a distortion strains the crystal by up to 0.5%, which is averaged out in the structure that is given."]}, "run_times": {"this_property": ["HSE06 single point (32 atoms, 18 k-points, spin-polarised): 92 s on 16 vCPUs (AMD EPYC).", "HSE06 DFPT permittivity and Born charges with their ground state (32 atoms, 18 k-points, spin-polarised): 2.4 h on 32 vCPUs (AMD EPYC).", "PBEsol+U single point (32 atoms, 18 k-points, spin-polarised): 34 s on 4 vCPUs (AMD EPYC).", "PBEsol+U single point (32 atoms, 100 k-points, spin-polarised): 50 s on 16 vCPUs (AMD EPYC).", "PBEsol+U single point with band energies, 2 runs (32 atoms, 100 k-points, spin-polarised): 82 s (bands at 38 k-points) and 90 s (bands at 109 k-points) on 16 vCPUs (AMD EPYC).", "HSE06 DFPT permittivity and Born charges with their ground state (32 atoms, 105 k-points, further k-points of its own for the field's response, spin-polarised): 3.7 h on 32 vCPUs (Intel Xeon).", "Together these used 196 vCPU-hours."]}}